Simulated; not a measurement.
{"material": "amorphous Hf₀.₉Si₀.₁O₂ on monolayer WSe₂", "family": "amorphous insulators on monolayer channels", "design": {"channel": "WSe2", "host": "Hf", "guest": "Si", "share": 0.1, "nitrogen": 0}, "what": "one cell of amorphous Hf₀.₉Si₀.₁O₂", "formula": "Hf30O66Si3", "method": "Quenched from the melt with the learned potential PET-MAD, which also gave the vibrations, and relaxed with its cell in r²SCAN (our DFT code). The gap with vibrations is from one snapshot, so its difference from the gap at rest is noisy. A gap is at Γ. It passes over one filled level for every 20 anions, and up to as many empty ones that are spread over fewer than ten atoms. The optical permittivity is from r²SCAN in VASP.", "check_against_measurements": {"summary": "This method failed its check, against 20 barriers for holes by photoemission on MoS₂ and WS₂ of one or more layers. A change of insulator was 1.31 eV off (root mean square), where 0.5 was allowed and predicting no change gives 1.28. The values were 1.0 eV off, and the worst, one each of TiO₂ and ZnO, 2.5 eV. Three changes of channel on silica were 0.95 eV off, against 0.57. Six conduction edges by internal photoemission were from 0.4 eV too low to 1.4 eV too high. These figures are from before hydrogen was tethered to the anions in the melt. The channel's gap, which the barrier for electrons subtracts, is unchecked, as are the density, the permittivity and the bonds.", "properties": {}}, "caveats": ["By our own rule, a cell is partly crystallised if its cations' strongest Bragg peak is over half a perfect crystal's. Glassy ones have 0.15 to 0.4 of it, and some lie between.", "The hybrid's gaps of these glasses can miss those of real films by about 2 eV either way. Silica's is 9.9 eV against a measured 8.9 (Afanas'ev and Stesmans, 2000)."], "quench_ps": 13.8, "partly_crystallised": false, "density_g_cm3": 7.802, "optical_permittivity_zz": 3.633, "gap_ev": {"r2scan": 4.929, "hse06": 6.031, "dielectric_dependent_pbe0": 7.033, "dielectric_dependent_pbe0_with_vibrations": 6.776}, "cations": {"Hf": {"anions_around": 6.133, "median_bond_angstrom": 2.09}, "Si": {"anions_around": 4.0, "median_bond_angstrom": 1.627}}, "largest_force_left_ev_angstrom": 0.046, "structure_from_learned_potential": {"lattice_angstrom": [[11.139, 0.0, 0.0], [0.0, 11.139, 0.0], [0.0, 0.0, 11.139]], "sites_fractional": [["O", 0.7815, 0.9527, 0.2506], ["Hf", 0.1952, 0.0774, 0.8879], ["Hf", 0.1586, 0.1368, 0.182], ["O", 0.4902, 0.6724, 0.3545], ["O", 0.1086, 0.3414, 0.4555], ["O", 0.7911, 0.2147, 0.7337], ["O", 0.8877, 0.4226, 0.3193], ["Hf", 0.3431, 0.1294, 0.4494], ["O", 0.5313, 0.3684, 0.6115], ["O", 0.463, 0.5208, 0.7484], ["Hf", 0.246, 0.4615, 0.4701], ["O", 0.8224, 0.3045, 0.1238], ["O", 0.6123, 0.6058, 0.1348], ["O", 0.2887, 0.7729, 0.2733], ["O", 0.2266, 0.3487, 0.7547], ["Hf", 0.1975, 0.9485, 0.6335], ["O", 0.4874, 0.7752, 0.5707], ["O", 0.8257, 0.8796, 0.8046], ["Hf", 0.9676, 0.2665, 0.3728], ["O", 0.7845, 0.3739, 0.5807], ["O", 0.2659, 0.5724, 0.8699], ["Hf", 0.1362, 0.2474, 0.622], ["O", 0.6263, 0.1244, 0.2458], ["O", 0.8791, 0.9835, 0.4536], ["Hf", 0.9552, 0.4274, 0.1217], ["O", 0.1126, 0.1044, 0.7304], ["O", 0.177, 0.0955, 0.5174], ["O", 0.0628, 0.6591, 0.7847], ["Hf", 0.4073, 0.3297, 0.7624], ["O", 0.779, 0.2207, 0.3896], ["Hf", 0.3444, 0.7478, 0.4496], ["Si", 0.5126, 0.5155, 0.6098], ["O", 0.3356, 0.1857, 0.8545], ["O", 0.188, 0.6301, 0.4202], ["O", 0.559, 0.9216, 0.7662], ["O", 0.9249, 0.5938, 0.5231], ["O", 0.238, 0.7726, 0.6017], ["Hf", 0.6757, 0.8346, 0.8797], ["O", 0.9437, 0.7754, 0.2019], ["O", 0.5093, 0.1663, 0.0192], ["O", 0.6351, 0.5742, 0.556], ["Hf", 0.8527, 0.9221, 0.6357], ["Hf", 0.1153, 0.4848, 0.8052], ["O", 0.3482, 0.9416, 0.4783], ["O", 0.5292, 0.352, 0.1564], ["Hf", 0.631, 0.9767, 0.1349], ["Hf", 0.6903, 0.2948, 0.2384], ["O", 0.3293, 0.9982, 0.9895], ["Hf", 0.1896, 0.739, 0.8933], ["Si", 0.4481, 0.2919, 0.0487], ["O", 0.0067, 0.1126, 0.2874], ["Hf", 0.7757, 0.6883, 0.162], ["O", 0.5948, 0.9129, 0.4182], ["O", 0.3194, 0.4482, 0.3013], ["Hf", 0.7909, 0.5094, 0.4504], ["O", 0.6366, 0.4369, 0.341], ["O", 0.0893, 0.5435, 0.2066], ["O", 0.1808, 0.9024, 0.8209], ["O", 0.9935, 0.3585, 0.728], ["O", 0.3637, 0.0121, 0.6981], ["Hf", 0.4483, 0.5943, 0.9283], ["Hf", 0.5017, 0.5277, 0.2429], ["O", 0.5971, 0.6755, 0.8816], ["Hf", 0.647, 0.2234, 0.6212], ["O", 0.7009, 0.0432, 0.5933], ["Hf", 0.6322, 0.7415, 0.4597], ["O", 0.4566, 0.387, 0.9318], ["Hf", 0.2292, 0.4415, 0.1409], ["Hf", 0.1139, 0.7145, 0.2504], ["O", 0.7512, 0.6608, 0.3449], ["Hf", 0.3173, 0.8632, 0.1149], ["Hf", 0.0702, 0.6871, 0.5705], ["Hf", 0.5103, 0.9542, 0.5952], ["O", 0.5222, 0.1314, 0.5017], ["O", 0.0866, 0.4375, 0.9902], ["O", 0.0558, 0.8093, 0.4007], ["O", 0.375, 0.5433, 0.0978], ["Hf", 0.9648, 0.9311, 0.301], ["O", 0.7543, 0.7947, 0.5788], ["O", 0.148, 0.952, 0.1966], ["Hf", 0.4726, 0.0566, 0.8722], ["O", 0.1513, 0.5233, 0.6199], ["O", 0.3072, 0.1453, 0.2842], ["O", 0.0874, 0.3115, 0.2123], ["O", 0.3964, 0.5496, 0.5276], ["Hf", 0.7158, 0.0455, 0.398], ["O", 0.0973, 0.1348, 0.0152], ["O", 0.1606, 0.7511, 0.0667], ["O", 0.4826, 0.8976, 0.1692], ["O", 0.3113, 0.288, 0.5521], ["O", 0.5381, 0.1913, 0.7572], ["O", 0.368, 0.7591, 0.963], ["O", 0.8616, 0.5661, 0.0754], ["Si", 0.8828, 0.2958, 0.6592], ["O", 0.6241, 0.994, 0.959], ["O", 0.9564, 0.216, 0.558], ["O", 0.7201, 0.8235, 0.061], ["O", 0.3054, 0.2855, 0.0877], ["O", 0.0249, 0.866, 0.6271]]}, "structure_after_r2scan": {"lattice_angstrom": [[10.863, -0.255, 0.115], [-0.255, 11.593, -0.028], [0.115, -0.028, 10.983]], "sites_fractional": [["O", 0.7992, 0.9693, 0.2417], ["Hf", 0.1867, 0.0675, 0.8918], ["Hf", 0.163, 0.1508, 0.1842], ["O", 0.4789, 0.6675, 0.3571], ["O", 0.1249, 0.3326, 0.4656], ["O", 0.7827, 0.2289, 0.7322], ["O", 0.8903, 0.417, 0.321], ["Hf", 0.3475, 0.1207, 0.4526], ["O", 0.5516, 0.3639, 0.6091], ["O", 0.4771, 0.5094, 0.7521], ["Hf", 0.2389, 0.4757, 0.4703], ["O", 0.8079, 0.3082, 0.1239], ["O", 0.603, 0.6028, 0.123], ["O", 0.2818, 0.7713, 0.2609], ["O", 0.2331, 0.3596, 0.7485], ["Hf", 0.1903, 0.9447, 0.6331], ["O", 0.4789, 0.7779, 0.5657], ["O", 0.8258, 0.8956, 0.8121], ["Hf", 0.9703, 0.2698, 0.3809], ["O", 0.8133, 0.3858, 0.5738], ["O", 0.2718, 0.5806, 0.8643], ["Hf", 0.1445, 0.2339, 0.6309], ["O", 0.6296, 0.1197, 0.2441], ["O", 0.8865, 0.9795, 0.4547], ["Hf", 0.9459, 0.4289, 0.1259], ["O", 0.1034, 0.0926, 0.7341], ["O", 0.1738, 0.0852, 0.5185], ["O", 0.0612, 0.6541, 0.7876], ["Hf", 0.411, 0.3193, 0.7558], ["O", 0.7688, 0.2218, 0.4051], ["Hf", 0.3366, 0.764, 0.4381], ["Si", 0.523, 0.5019, 0.6118], ["O", 0.3245, 0.1806, 0.8458], ["O", 0.1877, 0.6339, 0.422], ["O", 0.5543, 0.9248, 0.7681], ["O", 0.9247, 0.6131, 0.5], ["O", 0.2352, 0.7768, 0.5998], ["Hf", 0.669, 0.8438, 0.881], ["O", 0.9379, 0.7784, 0.2087], ["O", 0.5058, 0.1774, 0.0093], ["O", 0.641, 0.5748, 0.5556], ["Hf", 0.8496, 0.9237, 0.6365], ["Hf", 0.1208, 0.4854, 0.8053], ["O", 0.3511, 0.9406, 0.4662], ["O", 0.523, 0.351, 0.1598], ["Hf", 0.6383, 0.9741, 0.1381], ["Hf", 0.6775, 0.2898, 0.2439], ["O", 0.3299, 0.998, 0.9822], ["Hf", 0.1927, 0.7397, 0.8927], ["Si", 0.4441, 0.2944, 0.046], ["O", 0.012, 0.1212, 0.3], ["Hf", 0.7699, 0.6875, 0.1553], ["O", 0.6093, 0.9038, 0.4129], ["O", 0.3152, 0.4515, 0.3007], ["Hf", 0.7912, 0.5108, 0.4445], ["O", 0.6342, 0.4368, 0.3408], ["O", 0.0871, 0.5411, 0.2096], ["O", 0.1759, 0.8968, 0.822], ["O", 0.0017, 0.3519, 0.7392], ["O", 0.363, 0.008, 0.6888], ["Hf", 0.453, 0.5925, 0.929], ["Hf", 0.497, 0.5247, 0.2468], ["O", 0.5989, 0.6845, 0.8742], ["Hf", 0.6531, 0.2198, 0.6059], ["O", 0.7055, 0.0405, 0.5951], ["Hf", 0.6297, 0.7373, 0.4621], ["O", 0.4522, 0.3857, 0.9308], ["Hf", 0.2231, 0.4394, 0.1387], ["Hf", 0.1032, 0.7091, 0.249], ["O", 0.7408, 0.6573, 0.3366], ["Hf", 0.3149, 0.8704, 0.1119], ["Hf", 0.067, 0.6867, 0.5845], ["Hf", 0.5146, 0.9502, 0.5928], ["O", 0.5335, 0.1179, 0.4911], ["O", 0.0854, 0.4385, 0.9923], ["O", 0.0743, 0.821, 0.3945], ["O", 0.3722, 0.54, 0.0966], ["Hf", 0.9813, 0.9364, 0.299], ["O", 0.7412, 0.7979, 0.5915], ["O", 0.1552, 0.9692, 0.1946], ["Hf", 0.4742, 0.0631, 0.8689], ["O", 0.1389, 0.5277, 0.6201], ["O", 0.3119, 0.1601, 0.2904], ["O", 0.0821, 0.3151, 0.2149], ["O", 0.402, 0.5167, 0.5321], ["Hf", 0.7247, 0.0436, 0.3955], ["O", 0.0927, 0.1328, 0.0198], ["O", 0.1473, 0.7574, 0.0647], ["O", 0.4776, 0.907, 0.1777], ["O", 0.3291, 0.2536, 0.5772], ["O", 0.5366, 0.1851, 0.744], ["O", 0.3702, 0.7595, 0.9686], ["O", 0.8612, 0.5653, 0.0815], ["Si", 0.8892, 0.3014, 0.6616], ["O", 0.6207, 0.999, 0.9643], ["O", 0.9586, 0.2136, 0.5651], ["O", 0.713, 0.8239, 0.0642], ["O", 0.2971, 0.2852, 0.0894], ["O", 0.017, 0.8559, 0.6311]]}, "run_times": ["r²SCAN and HSE06 on the channel in our DFT code, 2 runs (3 to 12 atoms): 24 to 45 s each on 16 vCPUs (AMD EPYC, Intel Xeon).", "melt, quench and vibrations of the glass with PET-MAD, 6 runs (99 atoms): 1,576 to 2,757 s each on 4 vCPUs (AMD EPYC).", "r²SCAN relaxation of the glass in our DFT code, 6 runs (99 atoms): 158 to 299 s each on 16 vCPUs (AMD EPYC, Intel Xeon).", "levels of the glass in our DFT code, once with HSE06 and twice with dielectric-dependent PBE0, 6 runs (99 atoms): 419 to 753 s each on 16 vCPUs (AMD EPYC, Intel Xeon).", "melt and quench of the film with PET-MAD, 16 runs (132 atoms): 830 to 1,833 s each on 4 vCPUs (AMD EPYC, Intel Xeon).", "relaxation of the sheet on the film with PET-MAD and D3, 16 runs (168 atoms): 453 to 750 s each on 4 vCPUs (AMD EPYC).", "r²SCAN+rVV10 relaxation of the stack in our DFT code, 16 runs (168 atoms): 106 to 596 s each on 16 vCPUs (AMD EPYC, Intel Xeon)."]}